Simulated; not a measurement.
{"formula": "Sr2AgGa", "space_group": "P4/mmm", "property": "optical response and colour of a metal", "method": {"name": "r²SCAN", "program": "dft", "known_error": "In our tests on 21 metals, its reflectance near 633 nm missed the measured one by 4 percentage points in the median, but by 19 to 28 in copper, TiN and AuAl₂, and in an earlier test by 38 in VN."}, "notes": ["The spectrum is that of independent particles, without local fields or spin–orbit coupling. The free electrons' damping isn't calculated, but taken as 0.1 eV. The transitions between bands are smeared by 0.1 eV, and their lifetimes, which would smooth peaks and dips, are left out.", "A reflectance is a flat surface's at normal incidence, and the colour is that of its mirror reflection in daylight. They and ε are means over polarisations. The film is free-standing and has that mean ε, and the sunlight is AM1.5G. The sphere is far smaller than the wavelength, and a value for a range is a mean over photon energy. The dip is the lowest clear local minimum from 390 to 750 nm, and its place is only rough.", "r²SCAN puts the filled d bands of Ag too high, so any transitions from them begin too low, in a true metal by some tenths of an eV.", "The lowest plasmon is taken as the first energy at which ε₁ rises through zero with an ε₂ under 2, or under 5 if that zero is sharp. The strongest peak of energy loss can lie far higher. Over 8 eV ε₁ often grazes zero, so the plasmon can be many eV wide, and another zero could have counted. Its energy hasn't been tested against measurement."], "structure": {"cell": {"a": 3.86, "c": 7.912}, "sites": [["Sr", "2g", 0, 0, 0.2547], ["Ag", "1c", 0.5, 0.5, 0], ["Ga", "1d", 0.5, 0.5, 0.5]], "relaxed_in": "r²SCAN", "starting_structure": "a calculated one from the Alexandria database"}, "values": {"unscreened_plasma_energy_of_free_electrons_eV": 4.51, "least_unscreened_plasma_energy_over_polarisations_eV": 4.27, "polarisation_of_plasmon_and_onset": "none, as they are those of the mean ε", "lowest_plasmon_eV": 8.16, "interband_onset_eV": null, "reflectance_percent": {"450 nm": 52, "550 nm": 58, "633 nm": 58, "650 nm": 55}, "permittivity_at_633_nm": {"ε1": -5.8, "ε2": 12}, "dip_in_reflectance": {"wavelength_nm": 680, "reflectance_percent": 52}, "interband_ε2": {"0.5 eV": 69, "0.75 eV": 30, "1 eV": 19, "1.25 eV": 11, "1.5 eV": 8.6, "2 eV": 11, "3 eV": 5.5, "5 eV": 3.9}, "plasmonic_quality_−ε1/ε2_at_633_nm": 0.5, "colour_CIELAB": {"L*": 80, "a*": 1, "b*": 6, "C*": 6}, "sunlight_absorbed_by_an_opaque_piece_percent": 34, "daylight_through_a_10_nm_film_percent": 43, "width_of_hyperbolic_range_eV": 0.0, "absorption_of_a_small_sphere_in_water_um2_per_um3": {"400 to 700 nm": 35, "700 to 1350 nm": 8.3}, "mean_interband_ε2_from_800_to_2500_nm": 23}, "ground_state": {"method": "r²SCAN", "program": "dft", "energy_above_hull_meV_per_atom": 92, "magnetic_order": "none"}, "notes_on_the_results": {"notes": ["The free electrons' plasma energy is 4.51 eV (4.6 across c and 4.3 along c). The mean ε₁ first rises through zero at 4.45 eV, but with an ε₂ of 3.1 that is too damped to count as a plasmon. With such a loss a zero counts only if its width is under a fifth of its energy, and this one's width is 2.19 eV. The lowest zero that is sharp, or has little loss, is the plasmon at 8.16 eV.", "Up to 8 eV, the mean ε₂ of the transitions between bands has local peaks of 12 at 1.9 eV and 4.1 at 5.2 eV. It is already over 1 at 0.3 eV, the lowest energy that is looked at, so no onset is given. A clear window, in which it stays under 1 just above the plasmon, is looked for only where the plasmon lies under 5 eV.", "At 633 nm, depending on the polarisation, it reflects 55% across c and 64% along c, a contrast of 9 points.", "Between 0.5 and 5 eV, a small sphere of it in water absorbs with its most prominent peak at 3.96 eV, where its cross-section for each volume is 96 μm² per μm³ and ε is −1.8 + 3.2i for the polarisation that absorbs most. The sphere's plasmon needs ε₁ near −3.5 and a small ε₂.", "From 4.41 eV to 4.88 eV, ε₁ is negative for one polarisation and positive for another. But to count as hyperbolic it has to be larger in size than ε₂ in both, and no such range is 0.05 eV wide. Within that stretch it comes nearest at 4.48 eV, where ε is 0.26 + 3.0i across c and −0.29 + 3.4i along c."]}, "run_times": {"this_property": ["r²SCAN single point with independent-particle optics (4 atoms, 486 k-points, 70 bands, k·p interpolation between the k-points): 58 s on 4 vCPUs (Intel Xeon)."]}}